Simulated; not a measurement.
{"material": "LaIr₂ on SiGe(110)", "family": "metallic compounds on silicon and germanium", "design": {"semiconductor": "SiGe", "face": "(110)", "contact": "LaIr2"}, "name": "LaIr₂ on SiGe(110)", "semiconductor": "SiGe", "semiconductor_face": "(110)", "contact": "LaIr2", "contact_structure": "relaxed from COD 2310884", "contact_space_group": "Fd-3m", "spin": "none, so any magnetic order is left out", "terminating_element": null, "segregated_element": null, "method": "Periodic cells of alternating semiconductor and contact, each with two interfaces and its own orientation of the contact, which takes the strain. The learned potential PET-MAD chose each cell's endings and arrangement. Our DFT code then relaxed all but the semiconductor's middle in r²SCAN (PAW, 480 eV). A barrier joins r²SCAN's Fermi level to the bulk's HSE06 band edges through the electrostatic potential in that middle, with spin–orbit coupling in the valence edge. It and the interface energy are means of the cell's two interfaces. The interface energy is against the bulk semiconductor and the strained contact, whose strain energy is the learned potential's, at the chemical potentials given, which are in the middle of any range that is left free, and against the pure element for any added atoms. That with no reservoir has each cell at the potentials that favour it least, of those that the two crystals allow. A relaxation has settled once its forces are under 0.12 eV/Å and the next step promises under 0.03 eV, or once they are under 0.35 eV/Å and two steps have gained under 0.03 eV.", "check_against_measurements": {"summary": "This method failed its comparison with measurements on such contacts. Against published barriers of 12 compound contacts on Si and Ge, half of them sputtered nitrides and most with one reading, it was 0.30 eV off (root mean square). The difference between two contacts was 0.36 eV off, which is worse than the 0.26 eV of predicting none, and had the right sign in only 7 of 18 pairs that differ by 0.2 eV or more. Three of the nitrides, including the worst miss, had an amorphous layer at the interface, which the calculation lacks, but it fails without them too. SiGe and interface energies are unchecked. So these values are this method's, and aren't known to be a real contact's.", "properties": {}}, "notes": ["every interface is clean and at 0 K; the search lets the outer 3 to 4 Å of each crystal mix, which for a reactive metal can take up most or all of the contact, as that may be only 11 Å thick", "the search is short and can miss the lowest arrangement, and the barriers have no image lowering or band bending", "the k-mesh is shifted to leave out the zone's centre, so states at a band's very edge aren't sampled; a negative barrier means that the Fermi level lies in the band, and its size is rough", "VASP supplied the band edges' small steps from the k-mesh to the true extrema, and the spin–orbit shift", "SiGe is an ordered crystal, which stands for the alloy with equal parts"], "caution": "Some of these results are doubtful; see the notes after them.", "electron_barrier_eV": 0.88, "hole_barrier_eV": 0.16, "hse06_band_gap_eV": 1.03, "interface_energy_J_per_m2": -0.22, "interface_energy_with_no_reservoir_J_per_m2": 0.33, "values_are": "means over the cells", "cells_without_a_result": 0, "barrier_standard_error_eV": 0.17, "barrier_standard_error_is": "from the difference between a cell's two interfaces", "chemical_potentials_against_the_elements_eV": {"Si": 0.01, "Ge": 0.01, "La": -1.18, "Ir": -0.59}, "cells": [{"contact_face": "(110)", "contact_strains_percent": [1.8, 1.8], "area_angstrom2": 43.5, "formula": "Ge26Ir21La13Si25", "electron_barrier_eV": 0.88, "hole_barrier_eV": 0.16, "interface_energy_J_per_m2": -0.22, "rough_electron_barriers_at_the_semiconductors_upper_and_lower_faces_from_the_field_in_its_middle_eV": [0.71, 1.05], "depth_of_the_deepest_atom_whose_bonding_differs_from_the_bulks_angstrom": 3.7, "k_mesh": [6, 4, 1], "largest_force_eV_per_angstrom": 0.089, "relaxation_settled": true, "thickest_mixed_layer_angstrom": 3.5, "contact_atoms": 34, "contact_atoms_over_3.6_angstrom_from_the_semiconductors": 16, "structure_from_the_learned_potential": {"lattice_angstrom": [[0.0, 5.545, 0.0], [-7.841, 0.0, 0.0], [-2.728, 1.794, 40.127]], "species": ["Ir", "Ir", "Ir", "La", "La", "Ir", "Si", "Ge", "Si", "La", "Ir", "Si", "Ir", "La", "Ge", "Ge", "Ge", "Si", "Si", "Ge", "Si", "Ge", "Si", "Si", "Ge", "Ge", "Si", "Si", "Ge", "Ge", "Si", "Si", "Ge", "Ge", "Si", "Si", "Ge", "Ge", "Si", "Si", "Ge", "Ge", "Si", "Si", "Ge", "Ge", "Si", "Si", "Ge", "Ge", "Si", "Si", "Ge", "Ge", "Ge", "Si", "Ge", "Si", "La", "Ir", "Ge", "Ge", "Si", "La", "Ir", "Ir", "La", "Ir", "Ir", "La", "Ir", "Ir", "La", "Ir", "Ir", "Ir", "Ir", "La", "La", "Ir", "Ir", "Ir", "Ir", "La", "La"], "cartesian_positions_angstrom": [[-5.241, 3.844, -16.69], [-1.21, 1.049, -16.692], [-3.355, 2.338, -15.354], [-6.132, 1.01, -15.348], [-0.325, 3.785, -15.354], [-3.155, 5.086, -15.153], [-1.517, 1.076, -14.376], [-5.183, 3.807, -14.035], [-2.742, 3.561, -13.34], [-3.805, 0.86, -12.449], [-0.928, 2.198, -12.426], [-6.461, 2.281, -12.184], [-4.574, 3.706, -11.502], [-7.38, 5.063, -11.073], [-2.231, 3.524, -10.765], [-5.512, 1.894, -9.906], [-1.857, 1.126, -9.829], [-4.135, 5.332, -9.738], [-1.9, 2.77, -7.934], [-0.013, 4.3, -8.03], [-5.931, 2.858, -7.763], [-3.907, 4.139, -7.689], [-3.895, 0.051, -5.833], [-0.017, -0.049, -5.934], [-5.91, 1.361, -5.881], [-1.924, 1.413, -5.904], [-1.96, 2.772, -3.921], [-5.881, 2.772, -3.921], [-3.921, 4.158, -3.921], [0.0, 4.158, -3.921], [0.0, 0.0, -1.96], [-3.921, 0.0, -1.96], [-1.96, 1.386, -1.96], [-5.881, 1.386, -1.96], [-5.881, 2.772, 0.0], [-1.96, 2.772, 0.0], [0.0, 4.158, 0.0], [-3.921, 4.158, 0.0], [-3.921, 0.0, 1.96], [0.0, 0.0, 1.96], [-5.881, 1.386, 1.96], [-1.96, 1.386, 1.96], [-1.96, 2.772, 3.921], [-5.881, 2.772, 3.921], [-3.921, 4.158, 3.921], [0.0, 4.158, 3.921], [0.003, -0.034, 5.925], [-3.923, -0.008, 5.915], [-1.956, 1.358, 5.862], [-5.887, 1.401, 5.876], [-5.854, 2.842, 7.829], [-2.019, 2.664, 7.851], [-0.078, 4.108, 7.91], [-3.899, 4.188, 7.923], [-5.699, 0.778, 8.991], [0.044, 0.069, 9.844], [-2.1, 1.294, 9.845], [-3.793, 5.052, 10.256], [-7.004, 2.894, 11.093], [-5.821, 0.092, 11.378], [-2.49, 3.201, 11.431], [-0.028, 0.134, 12.915], [-4.37, 2.837, 13.003], [-3.252, 0.081, 13.556], [-6.013, 4.255, 13.886], [-5.994, 1.442, 13.93], [-1.029, 2.879, 14.272], [-3.952, 2.861, 15.355], [-0.099, 0.076, 15.481], [-4.953, 0.077, 16.613], [-2.092, 4.284, 16.673], [-2.098, 1.427, 16.671], [-6.85, 2.846, 16.786], [-3.984, 2.843, 18.077], [-0.064, 0.082, 18.087], [-5.949, 1.455, 19.397], [-5.96, 4.25, 19.398], [-2.996, 0.081, 19.381], [-1.089, 2.854, 19.4], [-0.051, 0.067, 20.802], [-3.994, 2.858, 20.745], [-2.054, 4.247, 22.13], [-2.058, 1.46, 22.107], [-6.927, 2.82, 22.035], [-5.014, 0.066, 22.067]]}, "structure_relaxed_in_r2scan": {"lattice_angstrom": [[0.0, 5.545, 0.0], [-7.841, 0.0, 0.0], [-2.745, 1.698, 40.285]], "species": ["Ir", "Ir", "Ir", "La", "La", "Ir", "Si", "Ge", "Si", "La", "Ir", "Si", "Ir", "La", "Ge", "Ge", "Ge", "Si", "Si", "Ge", "Si", "Ge", "Si", "Si", "Ge", "Ge", "Si", "Si", "Ge", "Ge", "Si", "Si", "Ge", "Ge", "Si", "Si", "Ge", "Ge", "Si", "Si", "Ge", "Ge", "Si", "Si", "Ge", "Ge", "Si", "Si", "Ge", "Ge", "Si", "Si", "Ge", "Ge", "Ge", "Si", "Ge", "Si", "La", "Ir", "Ge", "Ge", "Si", "La", "Ir", "Ir", "La", "Ir", "Ir", "La", "Ir", "Ir", "La", "Ir", "Ir", "Ir", "Ir", "La", "La", "Ir", "Ir", "Ir", "Ir", "La", "La"], "cartesian_positions_angstrom": [[-5.214, 3.958, -16.867], [-1.169, 1.14, -16.893], [-3.359, 2.379, -15.467], [-6.103, 1.099, -15.433], [-0.308, 3.848, -15.475], [-3.156, 5.144, -15.238], [-1.47, 1.088, -14.596], [-5.158, 3.891, -14.187], [-2.718, 3.599, -13.458], [-3.654, 0.873, -12.482], [-0.754, 2.348, -12.823], [-6.375, 2.439, -12.203], [-4.473, 3.734, -11.627], [-7.452, 5.212, -11.049], [-2.082, 3.367, -10.908], [-5.405, 1.924, -9.944], [-2.155, 1.135, -9.653], [-4.264, 5.243, -9.77], [-1.95, 2.761, -7.833], [-0.043, 4.278, -8.06], [-5.944, 2.831, -7.769], [-3.944, 4.146, -7.678], [-3.917, 0.06, -5.821], [-0.015, -0.075, -5.938], [-5.927, 1.357, -5.883], [-1.931, 1.388, -5.87], [-1.96, 2.772, -3.921], [-5.881, 2.772, -3.921], [-3.921, 4.158, -3.921], [0.0, 4.158, -3.921], [0.0, 0.0, -1.96], [-3.921, 0.0, -1.96], [-1.96, 1.386, -1.96], [-5.881, 1.386, -1.96], [-5.881, 2.772, 0.0], [-1.96, 2.772, 0.0], [0.0, 4.158, 0.0], [-3.921, 4.158, 0.0], [-3.921, 0.0, 1.96], [0.0, 0.0, 1.96], [-5.881, 1.386, 1.96], [-1.96, 1.386, 1.96], [-1.96, 2.772, 3.921], [-5.881, 2.772, 3.921], [-3.921, 4.158, 3.921], [0.0, 4.158, 3.921], [-0.005, -0.021, 5.91], [-3.908, 0.011, 5.892], [-1.954, 1.379, 5.86], [-5.881, 1.404, 5.881], [-5.83, 2.885, 7.811], [-2.023, 2.668, 7.862], [-0.084, 4.116, 7.895], [-3.882, 4.249, 7.93], [-5.621, 0.863, 9.007], [0.117, 0.107, 9.767], [-2.082, 1.306, 9.874], [-3.78, 5.084, 10.281], [-6.982, 2.9, 11.099], [-5.843, 0.095, 11.357], [-2.518, 3.236, 11.429], [0.019, 0.111, 12.952], [-4.344, 2.745, 13.03], [-3.216, -0.006, 13.648], [-5.989, 4.19, 13.79], [-5.951, 1.379, 14.019], [-1.038, 2.841, 14.254], [-3.907, 2.873, 15.392], [-0.184, 0.047, 15.476], [-5.033, 0.062, 16.626], [-2.116, 4.271, 16.765], [-2.133, 1.385, 16.759], [-6.895, 2.825, 16.741], [-4.03, 2.826, 18.074], [-0.075, 0.079, 18.096], [-5.985, 1.458, 19.429], [-5.99, 4.222, 19.409], [-3.074, 0.063, 19.424], [-1.073, 2.848, 19.405], [-0.052, 0.09, 20.806], [-4.023, 2.835, 20.752], [-2.035, 4.214, 22.134], [-2.065, 1.411, 22.081], [-6.932, 2.833, 22.095], [-5.029, 0.053, 22.13]]}}], "notes_on_the_results": {"notes": ["at hole barriers under 0.13 eV the Fermi level is inside r²SCAN's own valence band, whose holes may hold the barrier up", "in its cell the two crystals have mixed, so the interface isn't abrupt: the barrier there is that of the mixed layer found, and not of the contact's own crystal and face, and the interface energy includes the heat of that reaction, as far as this thin cell and short search let it go", "the search could add or remove atoms at the chemical potentials given, as if from a reservoir, and the interface energy includes what that gained; had the two crystals been their only source, with pure elements left over, the same cells would give 0.33 J/m², or less if those elements reacted in turn"]}, "run_times": ["structure search with the learned potential PET-MAD, 3 runs (85 to 163 atoms): 469 to 911 s each on 16 vCPUs (AMD EPYC).", "r²SCAN relaxation in our DFT code (85 atoms): 123 s on 16 vCPUs (AMD EPYC).", "r²SCAN single point in our DFT code (85 atoms): 446 s on 16 vCPUs (AMD EPYC)."]}